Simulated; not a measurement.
{"formula": "RbK2PaS4", "space_group": "P2/m", "property": "electric field gradients and quadrupole couplings", "method": {"name": "r²SCAN+rVV10", "program": "dft", "known_error": "In our tests on 74 crystals, 83 quadrupole couplings of various elements lay typically 10% from the measured ones, and within 25% four times in five, though small ones can be far off."}, "notes": ["The gradients are for atoms at rest. Vzz is the tensor's principal value of largest size. A coupling is the size of eQVzz/h, for the isotope's tabulated quadrupole moment Q (Stone, IAEA, INDC(NDS)-0833, 2021). A site's number counts its element's sites in the structure's order. The gradients are calculated with harder PAW data than usual, which can change the gradients at elements other than Pa by about a tenth.", "Spin–orbit coupling is left out, which can move the gradients at and beside Pa. In our tests it moved some heavy elements' by next to nothing, and Bi's in Bi₂Se₃ by over half.", "The remaining notes are on the crystal's structure and ground state.", "Few compounds of Pa have been made, so a missing competing phase is likelier than usual.", "The gap in r²SCAN+rVV10 is typically 20 to 30% too narrow, by our tests.", "With spin–orbit coupling a gap in r²SCAN+rVV10 is usually too narrow, so it needn't be nearer the real one than the gap without."], "caution": "Some of these results are doubtful; see the notes after them.", "values": {"sites": {"Rb": {"Vzz_1e21_V_per_m2": -6.58, "asymmetry": 0.67, "isotope": "87Rb", "quadrupole_coupling_size_MHz": 21.2, "highest_NQR_line_MHz": 11.4}, "K1": {"Vzz_1e21_V_per_m2": -1.61, "asymmetry": 0.48, "isotope": "39K", "quadrupole_coupling_size_MHz": 2.35, "highest_NQR_line_MHz": 1.22}, "K2": {"Vzz_1e21_V_per_m2": 1.95, "asymmetry": 0.92, "isotope": "39K", "quadrupole_coupling_size_MHz": 2.84, "highest_NQR_line_MHz": 1.61}, "Pa": {"Vzz_1e21_V_per_m2": -30.7, "asymmetry": 0.97, "Vzz_axis": "towards a neighbouring S"}, "S1": {"Vzz_1e21_V_per_m2": -4.29, "asymmetry": 0.02, "isotope": "33S", "quadrupole_coupling_size_MHz": 7.19, "highest_NQR_line_MHz": 3.6}, "S2": {"Vzz_1e21_V_per_m2": -1.18, "asymmetry": 0.07, "isotope": "33S", "quadrupole_coupling_size_MHz": 1.98, "highest_NQR_line_MHz": 0.99}}}, "structure": {"cell": {"a": 7.571, "b": 4.209, "c": 7.849, "beta": 109.72}, "sites": [["Rb", "1a", 0, 0, 0], ["K", "1e", 0.5, 0.5, 0], ["K", "1g", 0.5, 0, 0.5], ["Pa", "1f", 0, 0.5, 0.5], ["S", "2m", 0.2063, 0, 0.7003], ["S", "2n", 0.2079, 0.5, 0.305]], "relaxed_in": "r²SCAN+rVV10", "starting_structure": "a calculated one from the Alexandria database"}, "ground_state": {"method": "r²SCAN+rVV10", "program": "dft", "energy_above_hull_meV_per_atom": 54, "magnetic_order": "none"}, "notes_on_the_results": {"notes": ["Where the asymmetry is near 1, Vzz's sign and axis say little."]}, "run_times": {"this_property": ["r²SCAN+rVV10 single point with electric field gradients (8 atoms, 168 k-points, 800 eV cutoff): 2.2 min on 4 vCPUs (Intel Xeon)."]}}